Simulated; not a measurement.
{"material": "amorphous InGaZnO₄", "defect": "S in place of O", "method": "These results are calculated by density functional theory, in the hybrid HSE06 unless a key names another functional. The film is modelled by 6 periodic cells, with no surface, which were chosen from 8 for a low energy and a wide gap. First the learned potential PET-MAD-S 1.6 quenched them from the melt at about 60 K/ps, with springs to keep hot anions from pairing. r²SCAN then aged each by keeping whichever of over 100 local disturbances lowered it, and r²SCAN+rVV10 relaxed it to zero stress. Plain r²SCAN then relaxed its atoms once more. Each site is a random O atom of a cell. The film only relaxes about the defect, and isn't melted or annealed with it, so an impurity that was there during growth may be bonded otherwise. Our plane-wave PAW DFT code relaxed each charge at fixed volume and spin, first in r²SCAN (500 eV) from distorted starts and from the neighbouring charges' structures, and then in HSE06 (450 eV) from the best of those, at the k-point (¼, ¼, ¼), with Γ too for the band edges. Spin–orbit coupling and zero-point motion are left out. Charged cells have Kumagai and Oba's correction, and vertical levels that of Gake et al., both in our own code, with the film's dielectric constants from perturbation theory in r²SCAN, at Γ in one to three of its cells.", "known_error": "In our tests, mostly on vacancies, H and main-group guests in oxides and nitrides, a site's thermodynamic level in HSE06 moved by 0.05 eV in VASP at the same structures (root mean square), by 0.2 in a cell four times as large, and by 0.2 with 60% more starts, which moved a mean of six sites by 0.1. Most hardly moved, and a few by 1 eV or more. Those starts moved HSE06's vertical levels by 0.4 eV, and formation energies in both HSE06 and r²SCAN by 0.2, apart from two sites in Si₃N₄. Where we compared them, HSE06's gaps of such cells lay from about 1.5 eV under measured ones (SiO₂ and AlN) to about 1 over (Nb₂O₅), so whether a level near an edge is in a real film's gap isn't settled.", "check_against_measurements": "In HSE06, eleven vertical levels in amorphous oxides were 0.9 eV from measured absorption, photoemission and detrapping energies (root mean square), which misses our bar of 0.6, though an absorption also has the attraction that these leave out. The error in a change was 1.2 eV, against 2.1 for predicting none. HSE06's thermodynamic levels in two silicate glasses failed against redox potentials in melts: under 80% of pairs were in order, and changes were worse than predicting none. A melt compensates each charge and these cells don't, and the errors follow the defect's charge, by about 1 eV for each unit.", "definitions": "A level is the Fermi level at which two relaxed charges are equal in energy, whatever barrier lies between them. A vertical level keeps the atoms of its first charge, and has no attraction between electron and hole. Each method's edges are its own highest filled and lowest empty levels of the same cell with nothing added. They can be tail states, and they and the film's own traps can lie on the miscoordinated atoms that a fast quench leaves. U is the level at which a charge gains an electron less that at which it loses one. It is given only at sites where every carrier is on or beside the defect, so its mean needn't be the difference of the mean levels. A carrier counts as spread if under about half of it lies in a sphere of 15 atoms' volume. So small a cell can't hold a shallow, hydrogen-like state. A state with no unpaired electron is spin-restricted. Each method has its own state of each charge, which is the lowest that it found, except that one with a spread carrier has to be 0.7 eV lower to count, and one with a carrier trapped elsewhere 0.5 eV. Charges that weren't tried can be lower, as the film itself can trap further carriers. A bond is any contact within 0.45 Å of the covalent radii's sum that no third atom bridges at over 80°. Formation energies have the Fermi level at the method's own valence edge, and exchange atoms with orthorhombic S₈ and O₂ molecules. They leave out what the glass itself gained, where undoing the defect shows a gain. An atom's spin or share is that in its Voronoi cell.", "charges_tried": ["+2", "+1", "0", "−1"], "site": "5 of 6", "place_angstrom": [4.21, 7.08, 9.25], "bonds_of_the_O_that_was_there_in_r2scan": "Ga at 1.86, Zn at 2.08, Zn at 2.11, In at 2.12 Å", "the_host_cells_atoms_by_number_of_bonds_in_r2scan": {"Ga": {"4": 8, "5": 6, "6": 1}, "In": {"5": 9, "6": 6}, "O": {"3": 26, "4": 33, "5": 1}, "Zn": {"4": 9, "5": 6}}, "structure_before_relaxing_made_from_the_r2scan_host": {"lattice_angstrom": [[10.6, -0.059, 0.395], [-0.066, 11.175, 0.141], [0.393, 0.138, 10.858]], "positions_angstrom": {"Ga1": [1.38, 1.58, 4.5], "Ga2": [7.53, 7.0, 7.79], "Ga3": [9.62, 3.79, 11.62], "Ga4": [6.83, 8.03, 1.94], "Ga5": [9.24, 5.79, 5.77], "Ga6": [1.79, 3.6, 10.09], "Ga7": [7.7, 9.01, 9.91], "Ga8": [8.9, 9.95, 2.84], "Ga9": [10.63, 9.94, 10.48], "Ga10": [6.16, 10.02, 4.34], "Ga11": [10.18, 0.3, 7.82], "Ga12": [4.55, 5.73, 8.02], "Ga13": [0.6, 0.94, 1.08], "Ga14": [3.79, 7.86, 2.95], "Ga15": [2.96, 10.73, 3.1], "In16": [4.74, 8.88, 8.29], "In17": [4.04, 1.18, 6.01], "In18": [5.61, 6.95, 5.17], "In19": [6.97, 5.19, 2.85], "In20": [2.23, 6.42, 6.03], "In21": [8.05, 1.34, 9.71], "In22": [6.56, 4.03, 5.97], "In23": [4.73, 2.64, 8.94], "In24": [10.04, 5.07, 8.82], "In25": [2.7, 0.05, 8.93], "In26": [8.59, 1.82, 3.44], "In27": [10.65, 8.45, 7.77], "In28": [0.81, 7.82, 3.64], "In29": [9.82, 7.12, 0.9], "In30": [0.23, 4.5, 3.02], "O31": [0.6, 2.84, 11.37], "O32": [8.21, 6.08, 9.19], "O33": [2.21, 4.14, 2.46], "O34": [0.51, 6.43, 2.05], "O35": [2.48, 11.25, 4.87], "O36": [0.88, 3.6, 8.49], "O37": [1.32, 8.24, 10.39], "O38": [10.33, 5.34, 10.89], "O39": [8.12, 6.76, 2.06], "O40": [5.58, 7.15, 3.04], "O41": [2.74, 2.77, 5.14], "O42": [0.54, 1.57, 6.31], "O43": [2.83, 6.67, 3.99], "O44": [5.39, 4.55, 9.18], "O45": [3.86, 10.44, 7.25], "O46": [8.47, 1.33, 7.61], "O47": [1.84, 1.09, 2.49], "O48": [6.68, 8.7, 5.5], "O49": [3.15, 2.37, 10.46], "O50": [8.86, 3.96, 2.55], "O51": [7.97, 11.05, 4.67], "O52": [1.2, -0.35, -0.07], "O53": [6.78, 8.56, 8.34], "O54": [3.13, 1.77, 7.86], "O55": [9.65, 8.81, 4.06], "O56": [5.58, 0.54, 4.77], "O57": [8.51, 3.34, 10.25], "O58": [6.19, 5.92, 7.02], "O59": [2.16, 9.14, 2.52], "O60": [5.65, 2.38, 6.96], "O61": [4.06, 10.01, 10.06], "O62": [4.07, 7.58, 6.56], "O63": [4.29, 9.35, 4.07], "O64": [10.51, 2.56, 4.36], "O65": [3.48, 7.29, 1.2], "O66": [7.12, 10.67, 10.28], "O67": [7.86, 2.65, 5.19], "O68": [10.95, 5.73, 5.14], "O69": [5.98, 4.92, 0.96], "O70": [9.68, 0.44, 2.34], "O71": [9.35, 9.18, 1.2], "O72": [4.34, 11.2, 1.99], "O73": [1.4, 8.38, 5.66], "O74": [0.95, 6.62, 7.83], "O75": [9.0, 7.33, 6.73], "O76": [7.11, 1.85, 1.99], "O77": [5.32, 4.84, 4.45], "O78": [6.61, 8.07, 11.09], "O79": [1.01, 10.21, 8.31], "O80": [9.51, 10.02, 7.08], "O81": [9.87, 11.61, 9.85], "O82": [7.02, 9.69, 2.68], "O83": [9.47, 8.56, 9.65], "O84": [2.6, 5.19, 10.42], "O85": [4.55, 2.83, 2.53], "O86": [6.02, 1.85, 10.33], "O87": [9.13, 4.42, 7.02], "O88": [7.72, 5.6, 4.8], "O89": [3.25, 4.88, 7.04], "Zn90": [2.38, 8.95, 0.52], "Zn91": [7.26, 0.97, 6.08], "Zn92": [7.14, 4.77, 10.0], "Zn93": [3.66, 4.05, 3.83], "Zn94": [3.07, 9.4, 5.75], "Zn95": [8.57, 9.28, 5.63], "Zn96": [1.99, 3.18, 6.99], "Zn97": [5.28, 6.62, 10.97], "Zn98": [5.12, -0.26, 0.12], "Zn99": [5.55, 1.21, 2.92], "Zn100": [2.28, 5.76, 1.36], "Zn101": [5.82, 2.95, 1.01], "Zn102": [2.97, 2.49, 1.53], "Zn103": [9.54, 2.65, 6.36], "Zn104": [2.14, 6.77, 9.43], "S105": [4.21, 7.08, 9.25]}}, "gap_in_hse06_ev": 2.5, "gap_in_r2scan_ev": 1.34, "levels": [{"charges": "+2/+1", "above_valence_edge_in_hse06_ev": 2.38, "below_conduction_edge_in_hse06_ev": 0.12, "above_valence_edge_in_r2scan_ev": 1.08}, {"charges": "+1/0", "above_valence_edge_in_hse06_ev": 0.45, "below_conduction_edge_in_hse06_ev": 2.05, "above_valence_edge_in_r2scan_ev": 0.0}, {"charges": "0/−1", "above_valence_edge_in_hse06_ev": null, "below_conduction_edge_in_hse06_ev": null, "notes_on_hse06": ["Here there is no value, as a carrier is spread over the cell at charge −1."]}, {"charges": "+2/0", "above_valence_edge_in_hse06_ev": 1.42, "below_conduction_edge_in_hse06_ev": 1.09, "above_valence_edge_in_r2scan_ev": 0.54}], "vertical_levels": [{"from_charge": "+1", "to_charge": "0", "above_valence_edge_in_hse06_ev": 1.73, "below_conduction_edge_in_hse06_ev": 0.77}], "u_by_charge_in_hse06_ev": {"+1": -1.92}, "states_in_hse06": [{"charge": "+2", "unpaired_electrons": 0, "carriers": "on or beside the defect", "lowest_of_the_charges_tried_at_fermi_levels": "below 1.42 eV", "formation_energy_in_r2scan_ev": 1.65, "correction_included_in_hse06_ev": 0.7, "bonds_of_the_added_S": "O at 1.64, Ga at 2.26, Zn at 2.41, In at 2.57 Å", "new_bonds_between_anions": ["O62–S105 at 1.64 Å"], "other_minima": [{"uncorrected_energy_over_this_in_hse06_ev": 0.96, "unpaired_electrons": 0}], "unpaired_electrons_tried_in_either_method": [0, 2], "starts": {"HSE06": 2, "r²SCAN": 15}, "largest_force_ev_per_angstrom": 0.028, "relaxed_positions_of_atoms_that_moved_over_0.15_angstrom": {"Ga2": [7.43, 6.96, 7.65], "Ga8": [8.78, 10.06, 2.85], "Ga12": [4.54, 5.49, 8.05], "In16": [5.32, 9.73, 8.64], "In18": [5.4, 6.83, 5.03], "In19": [7.15, 5.13, 2.91], "In28": [0.69, 7.94, 3.62], "O32": [8.12, 6.04, 9.05], "O40": [5.56, 7.16, 2.85], "O43": [3.33, 6.58, 4.25], "O44": [5.34, 4.56, 9.35], "O45": [3.97, 10.57, 7.34], "O48": [6.56, 8.52, 5.4], "O53": [6.93, 8.57, 8.27], "O55": [9.53, 8.8, 3.96], "O56": [5.62, 0.48, 4.92], "O58": [6.05, 5.89, 6.92], "O60": [5.59, 2.55, 7.04], "O61": [4.02, 10.26, 10.23], "O62": [3.77, 7.73, 6.72], "O66": [6.87, 10.58, 9.95], "O69": [6.17, 4.83, 1.05], "O71": [9.12, 9.21, 1.16], "O72": [4.41, 11.19, 2.18], "O74": [0.78, 6.6, 7.73], "O77": [5.48, 4.76, 4.36], "O81": [9.74, 11.49, 9.8], "O84": [2.58, 5.32, 10.26], "O88": [7.86, 5.44, 4.83], "Zn91": [7.37, 0.82, 6.0], "Zn94": [3.02, 9.5, 5.86], "Zn95": [8.47, 9.14, 5.58], "Zn97": [5.53, 6.56, 11.63], "Zn98": [5.17, -0.15, 0.31], "Zn99": [5.59, 1.26, 3.11], "Zn104": [1.83, 6.83, 9.36], "S105": [3.87, 7.62, 8.36]}}, {"charge": "+1", "unpaired_electrons": 1, "carriers": "on or beside the defect", "formation_energy_in_r2scan_ev": 2.72, "correction_included_in_hse06_ev": 0.2, "bonds_of_the_added_S": "Ga at 2.23, Zn at 2.39, Zn at 2.40, In at 2.87 Å", "atoms_with_most_spin": [{"atom": "S105", "spin": 0.56}, {"atom": "O84", "spin": 0.21, "from_the_added_atom_angstrom": 2.6, "bonds": "Ga at 1.85, Zn at 1.93, Zn at 1.96 Å"}], "other_minima": [{"uncorrected_energy_over_this_in_hse06_ev": -0.21, "unpaired_electrons": 1, "carriers": "some trapped elsewhere in the film"}], "unpaired_electrons_tried_in_either_method": [1], "starts": {"HSE06": 2, "r²SCAN": 26}, "largest_force_ev_per_angstrom": 0.018, "relaxed_positions_of_atoms_that_moved_over_0.15_angstrom": {"Ga2": [7.57, 6.87, 7.9], "Ga3": [9.8, 3.83, 11.56], "Ga4": [6.94, 7.98, 2.08], "Ga6": [1.93, 3.69, 10.0], "Ga8": [8.88, 10.11, 2.89], "Ga10": [5.84, 9.93, 4.21], "Ga12": [4.6, 5.62, 7.85], "Ga13": [0.54, 0.94, 0.93], "In16": [5.2, 8.94, 7.29], "In18": [5.83, 6.74, 5.06], "In19": [7.1, 4.79, 2.81], "In25": [2.73, -0.15, 8.87], "In26": [8.76, 1.92, 3.44], "O31": [0.76, 2.88, 11.26], "O37": [1.2, 8.3, 10.48], "O39": [8.07, 6.57, 2.12], "O40": [5.53, 7.28, 3.1], "O44": [5.46, 4.42, 8.99], "O47": [1.77, 1.04, 2.34], "O48": [6.53, 8.82, 5.59], "O49": [3.29, 2.55, 10.45], "O50": [9.14, 3.96, 2.5], "O51": [8.32, 11.19, 4.54], "O53": [6.76, 8.41, 8.44], "O56": [5.72, 0.45, 4.84], "O58": [6.31, 5.83, 6.97], "O61": [4.02, 10.14, 10.24], "O62": [4.23, 7.3, 6.41], "O63": [4.09, 9.33, 4.22], "O70": [9.49, 0.58, 2.02], "O71": [9.2, 9.18, 1.25], "O72": [4.58, 11.08, 2.23], "O76": [6.99, 2.56, 2.46], "O77": [5.39, 4.7, 4.42], "O78": [6.7, 8.13, 11.24], "O82": [7.02, 9.64, 2.82], "O84": [2.65, 5.36, 10.36], "O85": [4.36, 2.7, 2.53], "Zn91": [7.42, 0.9, 5.99], "Zn94": [2.7, 9.62, 5.72], "Zn97": [5.43, 6.67, 11.29], "Zn99": [5.6, 1.35, 3.08], "Zn101": [5.57, 2.94, 1.03], "Zn102": [2.77, 2.56, 1.53], "Zn104": [1.8, 6.82, 9.43], "S105": [4.16, 7.23, 9.35]}}, {"charge": "0", "unpaired_electrons": 0, "lowest_of_the_charges_tried_at_fermi_levels": "above 1.42 eV", "formation_energy_in_r2scan_ev": 2.73, "bonds_of_the_added_S": "Ga at 2.20, Zn at 2.35, Zn at 2.39, In at 2.50 Å", "unpaired_electrons_tried_in_either_method": [0], "starts": {"HSE06": 2, "r²SCAN": 11}, "largest_force_ev_per_angstrom": 0.013, "relaxed_positions_of_atoms_that_moved_over_0.15_angstrom": {"Ga4": [6.92, 7.95, 2.06], "Ga10": [5.9, 9.95, 4.25], "In16": [5.18, 8.89, 7.44], "In18": [5.77, 6.79, 5.08], "In19": [7.07, 4.82, 2.82], "In23": [4.77, 2.49, 8.95], "In25": [2.75, -0.13, 8.89], "In26": [8.71, 1.91, 3.47], "O39": [8.09, 6.58, 2.15], "O44": [5.46, 4.39, 9.07], "O48": [6.53, 8.82, 5.61], "O50": [9.11, 3.96, 2.53], "O51": [8.21, 11.16, 4.56], "O53": [6.97, 8.58, 8.34], "O61": [4.02, 10.18, 10.28], "O62": [4.13, 7.52, 6.21], "O63": [4.13, 9.37, 4.08], "O70": [9.48, 0.56, 2.08], "O72": [4.53, 11.19, 2.19], "O76": [6.97, 2.58, 2.48], "O78": [6.74, 8.08, 11.2], "O85": [4.36, 2.78, 2.51], "Zn94": [2.86, 9.49, 5.7], "Zn97": [5.39, 6.69, 11.19], "Zn99": [5.55, 1.39, 3.09], "Zn101": [5.59, 2.96, 1.02], "Zn102": [2.78, 2.52, 1.54], "Zn104": [1.97, 6.83, 9.42], "S105": [4.24, 7.4, 9.21]}}, {"charge": "−1", "unpaired_electrons": 1, "carriers": "some spread over the cell", "bonds_of_the_added_S": "Ga at 2.20, Zn at 2.35, Zn at 2.38, In at 2.51 Å", "atoms_with_most_spin": [{"atom": "In22", "spin": 0.04, "from_the_added_atom_angstrom": 5.2, "bonds": "O at 2.04, O at 2.11, O at 2.13, O at 2.21, O at 2.33 Å"}], "unpaired_electrons_tried_in_either_method": [1], "starts": {"HSE06": 3, "r²SCAN": 20}, "largest_force_ev_per_angstrom": 0.021, "relaxed_positions_of_atoms_that_moved_over_0.15_angstrom": {"Ga4": [6.91, 7.94, 2.05], "Ga10": [5.91, 9.96, 4.24], "Ga12": [4.58, 5.58, 8.01], "In16": [5.18, 8.91, 7.43], "In18": [5.77, 6.79, 5.08], "In19": [7.06, 4.83, 2.83], "In23": [4.77, 2.47, 8.95], "In25": [2.75, -0.12, 8.88], "O39": [8.09, 6.58, 2.15], "O43": [2.69, 6.65, 3.93], "O44": [5.46, 4.38, 9.08], "O48": [6.53, 8.82, 5.6], "O50": [9.1, 3.96, 2.53], "O51": [8.19, 11.16, 4.56], "O53": [6.97, 8.59, 8.34], "O61": [4.02, 10.17, 10.27], "O62": [4.12, 7.54, 6.2], "O63": [4.14, 9.38, 4.07], "O70": [9.47, 0.56, 2.08], "O72": [4.51, 11.2, 2.18], "O76": [6.96, 2.57, 2.47], "O78": [6.74, 8.08, 11.19], "O85": [4.36, 2.79, 2.51], "Zn94": [2.87, 9.48, 5.69], "Zn97": [5.38, 6.68, 11.17], "Zn99": [5.53, 1.4, 3.09], "Zn101": [5.59, 2.97, 1.01], "Zn102": [2.77, 2.52, 1.54], "Zn104": [1.98, 6.83, 9.42], "S105": [4.25, 7.4, 9.2]}}]}